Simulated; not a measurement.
{"formula": "Li2Ti2(PO4)3", "space_group": "Pbcn", "property": "effective masses", "method": {"name": "r²SCAN+U without spin–orbit coupling or phonons, as the bare bands' conductivity masses, averaged over each edge's carriers at 300 K", "program": "The DFT code and BoltzTraP2 26.3.1"}, "notes": ["A carrier's mass is the harmonic mean over directions.", "The distance to the next band is the least at one k-point, among the states within 0.1 eV of the edge.", "A density-of-states mass is that of one band with both spins which would hold as many carriers.", "The moments are held in their order, which a real crystal may have lost at 300 K. Another order, even of nearly the same energy, can halve or double a heavy mass.", "These masses can depend strongly on the U, and with the same U two codes differed by a quarter in one of our tests. Real carriers in such a crystal may hop as small polarons, which are left out.", "The remaining notes are on the crystal's structure and ground state.", "r²SCAN+U can choose the wrong magnetic order, or give one to a crystal that really has none.", "A U can give moments to a compound with one d electron that really has none, as it does the metal SrVO₃, and VO₂, whose ions really pair."], "caution": "Some of these results are doubtful; see the notes after them.", "values": {"electron_mass_mₑ": 13, "electron_masses_by_direction_mₑ": {"along c": 8.3, "along b": 14, "along a": 28}, "electron_density_of_states_mass_mₑ": 5.0, "effective_density_of_conduction_states_at_300_K_per_cm3": 2.8e+20, "conduction_bottom_at": "Γ", "distance_to_the_next_conduction_band_of_its_spin_eV": 0.0, "distance_to_the_conduction_bottom_of_the_other_spin_eV": 1.28, "hole_mass_mₑ": 17, "hole_masses_by_direction_mₑ": {"along a": 12, "along c": 14, "along b": 49}, "hole_density_of_states_mass_mₑ": 6.8, "effective_density_of_valence_states_at_300_K_per_cm3": 4.5e+20, "valence_top_at": "Γ", "distance_to_the_next_valence_band_of_its_spin_eV": 0.0, "distance_to_the_valence_top_of_the_other_spin_eV": 2.73}, "structure": {"cell": {"a": 12.077, "b": 8.62, "c": 8.664}, "sites": [["Li", "8d", 0.1834, 0.2154, 0.2234], ["Ti", "8d", 0.1124, 0.2533, 0.5378], ["P", "4c", 0, 0.4593, 0.25], ["P", "8d", 0.1465, 0.1048, 0.896], ["O", "8d", 0.0295, 0.1543, 0.9412], ["O", "8d", 0.0658, 0.4423, 0.6364], ["O", "8d", 0.0826, 0.3528, 0.3341], ["O", "8d", 0.1568, 0.0725, 0.3945], ["O", "8d", 0.1758, 0.1665, 0.7339], ["O", "8d", 0.2269, 0.1732, 0.0158]], "relaxed_in": "r²SCAN+U (U = 1.4 eV on Ti)", "starting_structure": "a measured one from the Crystallography Open Database"}, "ground_state": {"method": "r²SCAN+U", "program": "dft", "energy_above_hull_meV_per_atom": 0, "magnetic_order": "ferromagnetic", "kind_of_order_is_decided_in_this_method": false}, "notes_on_the_results": {"notes": ["The gap of these bands, 0.10 eV, is well under HSE06's, 0.29, but HSE06 can overstate the gaps of such compounds, so either may be the nearer.", "The real crystal may be a metal, without these band edges.", "The remaining notes are on the crystal's structure and ground state.", "The magnetic order is undecided, since the lowest states are too close to rank with confidence."], "on_the_method": {"known_error": "We have no test on magnets or on bands as narrow as its electrons' and holes', whose masses depend strongly on the functional and the U, and whose real carriers often hop as small polarons."}}, "run_times": {"this_property": ["r²SCAN+U single point with band energies, 5 runs (76 atoms, 72 k-points, spin-polarised): from 67 s (bands at 20 k-points) to 8.1 min (bands at 320 k-points) on 16 vCPUs (AMD EPYC), summing to 20 min.", "BoltzTraP2, band interpolation and Boltzmann transport (76 atoms, 8 bands, 121 irreducible k-points): 4 s on 4 vCPUs (AMD EPYC).", "Together these used 5.3 vCPU-hours."]}}